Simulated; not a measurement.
{"material": "amorphous SiO₂/largely crystalline HfO₂ with an oxide layer of Ca, at 3.6×10¹⁴ cations/cm²", "family": "thinner and thicker dipole layers between amorphous silica and largely crystalline hafnia", "design": {"dopant": "Ca", "codopant": null, "share": 50, "cations": 4}, "added_cations_1e14_per_cm2": {"Ca": 3.63}, "method": "Learned potentials made this structure. NEP89 quenched the two films, and PET-MAD relaxed them, and then, with every mass set to 25 u, melted the middle of the stack at 5000 K, held it at 3200 K for 4.5 ps, cooled it to 1400 K in 9 ps and then to 100 K, and relaxed it. r²SCAN at 500 eV (PAW, Γ point, dipole correction) then relaxed it for up to 12 steps, towards 0.12 eV/Å. Atoms tagged 0 stayed where the potentials put them, and those tagged 2 moved as one body. The undoped stacks' and crystalline oxides' values were calculated beforehand in the DFT code, with the same PAW files. A threshold shift is the vacuum step of a blank, which is the same stack with a layer of HfO₂, less this stack's. The blank's layer has as many cations as this one. What HSE06 adds to the blank is taken from a blank with eight. No cell was tested for whether bonds still join the silica to the hafnia.", "check_against_measurements": "At this dose the method failed its check. With La, Al and Y, mean shifts from the blank were 0.165 V off, where predicting no shift gives 0.166, though the three came out in the measured order. From the stack with no layer, which wasn't the check's zero, they were 0.05 V off. The measured values were interpolated or scaled from other doses, and the other elements and quantities are unchecked at this one. No measured shift was compared for Ca.", "limits": "There is no silicon channel, gate metal or fixed charge, and the layer was put at the interface by hand. The potentials have no explicit long-range electrostatics. PET-MAD's energies favour large dipoles more than r²SCAN's do, so it probably exaggerates differences between layers. The slab's free faces can set its gap. The melt's height is fixed by an assumed volume for each oxide, which the added thickness mostly repeats.", "note": "This is one small glass. Its step scatters from glass to glass by 0.6 to 1.2 V, depending on the layer, so only the mean of many is a prediction. A state's shares are as the DFT code divides it among the atoms, and another division would give other shares.", "zero_of_the_shifts": "The blank only adds HfO₂ to HfO₂, which should shift nothing, yet its vacuum step lies 0.21 ± 0.05 V from that of the stack with no layer, for an unknown cause. So the zero of these shifts is unsure by about that much, and those from the blank were mostly more negative than the measured ones.", "threshold_shift_of_all_cells_V": {"mean": -0.455, "standard_error": 0.08, "cells": 128, "mean_from_the_stack_with_no_layer": -0.241}, "r2SCAN": {"vacuum_step_hafnia_less_silica_eV": -1.646, "slab_gap_eV": 3.548, "highest_filled_state_shares": {"O": 0.94, "Si": 0.03, "Hf": 0.02, "Ca": 0.01}, "lowest_empty_state_shares": {"O": 0.42, "Si": 0.0, "Hf": 0.58, "Ca": 0.0}, "threshold_shift_V": -0.22, "largest_force_left_eV_per_angstrom": 0.491, "dopants": {"Ca": {"effective_coordination_number": 4.7, "oxygen_bond_angstrom": 2.374, "share_of_its_oxygens_on_Si": 0.58, "share_of_its_oxygens_on_Hf": 0.53}}, "Si_O_Si_bridges": 44, "oxygens_on_one_Si": 8, "O_O_bonds": 0}, "structure_from_the_learned_potentials": {"cell_angstrom": [10.5, 10.5, 28.0], "elements": "O Si O O Si Si O O O O O Si O Si O Si O O Si O O O O Si Si O Si O Si O Si O O O Si Si O O Si O O O Si O Si O Si Si Si O O O Si Si O O O Si O O O O O O O Si O O O O O O O O O Hf Hf O O O O O O O O Hf O O O O O O O Hf O O O O O O Hf Hf O O O O Hf O Hf Hf O O O Hf Hf O O O O Hf O O O Hf O Hf O O O Hf Hf Hf O Hf O Hf O Hf Hf Hf Hf O O Hf O Ca O Ca O Ca Ca O", "tags": "10000011001001100010110110111100101010111001000100110000111000100000101021221112222212211222121221111221111112211112122111212222222222111122111111111111", "positions_angstrom": [[8.479, 9.486, 9.814], [5.124, 1.172, 6.413], [5.323, 3.706, 8.751], [8.865, 1.651, 6.116], [7.66, 2.62, 6.635], [10.136, 1.412, 7.086], [7.152, 0.1, 11.668], [4.388, 0.184, 10.585], [8.237, 4.099, 6.382], [4.528, 6.225, 8.757], [1.113, 8.086, 12.429], [8.641, 9.618, 8.243], [7.549, 8.554, 5.391], [5.664, 0.766, 11.439], [2.362, 3.057, 12.185], [0.167, 6.698, 8.777], [8.772, 8.165, 7.541], [3.753, 8.69, 9.218], [3.096, 10.099, 9.674], [9.89, 0.076, 7.964], [8.547, 4.02, 9.912], [6.076, 7.435, 12.627], [0.75, 8.021, 7.981], [0.474, 6.698, 11.831], [1.004, 9.715, 12.095], [2.434, 0.303, 8.276], [6.555, 6.872, 11.255], [6.216, 5.132, 11.171], [1.861, 4.039, 11.048], [3.213, 4.225, 10.081], [5.025, 7.752, 8.801], [9.002, 6.321, 5.572], [6.073, 2.072, 10.529], [10.246, 2.674, 8.114], [8.67, 0.078, 10.994], [6.013, 2.256, 8.948], [9.878, 10.042, 11.913], [3.163, 4.462, 7.353], [9.696, 2.877, 9.677], [1.576, 5.542, 11.597], [8.364, 4.146, 12.498], [3.552, 1.296, 6.032], [1.809, 5.321, 7.051], [1.504, 10.44, 13.394], [9.44, 5.14, 6.601], [1.423, 5.681, 8.604], [2.34, 0.419, 6.667], [7.89, 4.837, 11.14], [8.935, 7.883, 5.932], [7.305, 10.165, 7.518], [1.834, 9.978, 10.69], [3.742, 2.469, 14.705], [4.047, 4.688, 8.745], [1.264, 8.144, 6.432], [5.156, 1.198, 8.051], [0.493, 4.634, 6.331], [6.134, 7.769, 9.962], [5.202, 1.89, 14.43], [9.132, 1.519, 10.382], [9.471, 5.82, 8.078], [0.996, 1.225, 6.261], [10.416, 8.448, 5.528], [8.139, 6.455, 11.067], [2.024, 6.709, 6.185], [6.22, 2.295, 5.923], [6.49, 9.203, 6.47], [7.465, 2.416, 8.239], [5.609, 8.139, 7.325], [10.454, 7.061, 10.322], [2.268, 9.375, 6.144], [0.525, 3.438, 10.383], [5.518, 10.246, 5.735], [4.446, 5.082, 22.559], [8.077, 5.258, 15.308], [6.931, 10.331, 20.791], [8.406, 3.332, 22.178], [8.978, 7.084, 18.516], [6.06, 0.739, 15.202], [0.984, 4.357, 14.571], [1.681, 3.328, 20.792], [4.448, 8.58, 22.556], [6.928, 3.333, 20.796], [9.653, 3.34, 20.591], [4.449, 1.581, 22.556], [0.9, 5.012, 18.981], [5.816, 5.082, 21.086], [4.406, 10.334, 20.599], [8.373, 9.037, 18.629], [6.807, 1.544, 19.074], [1.681, 6.828, 20.795], [2.006, 1.576, 22.606], [9.701, 1.584, 22.544], [2.501, 3.486, 16.859], [0.567, 5.079, 21.078], [5.77, 8.574, 19.016], [7.26, 8.583, 22.607], [2.005, 5.076, 22.608], [4.772, 0.078, 17.599], [3.273, 5.576, 18.519], [10.077, 6.257, 13.122], [9.988, 10.279, 18.258], [0.57, 8.578, 21.075], [4.402, 6.834, 20.6], [5.863, 5.144, 18.962], [2.194, 6.506, 16.105], [4.005, 5.161, 13.83], [7.761, 1.828, 15.531], [8.331, 0.37, 16.928], [2.548, 3.68, 18.74], [0.571, 1.578, 21.075], [7.261, 1.581, 22.606], [6.339, 3.084, 14.52], [7.276, 7.006, 17.485], [6.652, 10.24, 18.185], [8.363, 2.922, 18.941], [2.006, 8.58, 22.606], [3.14, 8.184, 18.339], [6.93, 6.831, 20.796], [1.683, 10.329, 20.79], [7.006, 5.096, 17.077], [10.263, 7.025, 17.012], [0.384, 8.4, 19.02], [9.699, 5.084, 22.552], [2.809, 4.738, 15.313], [9.701, 8.58, 22.547], [8.407, 6.83, 22.179], [4.401, 3.337, 20.601], [9.653, 6.832, 20.59], [7.259, 5.081, 22.609], [3.151, 3.327, 22.185], [8.407, 10.33, 22.176], [5.818, 1.581, 21.084], [9.656, 10.332, 20.59], [3.153, 10.328, 22.182], [2.64, 1.687, 19.091], [4.869, 6.814, 18.329], [1.305, 10.311, 17.449], [1.642, 6.826, 18.054], [3.153, 6.828, 22.185], [5.819, 8.582, 21.084], [3.063, 10.343, 18.493], [5.185, 5.843, 16.478], [8.509, 4.942, 18.579], [9.46, 4.464, 14.128], [9.37, 2.467, 14.578], [4.515, 3.738, 12.22], [7.634, 3.079, 17.052], [1.584, 1.994, 14.074], [5.118, 1.409, 12.809], [0.606, 7.487, 14.87], [5.957, 6.02, 14.272], [9.976, 1.705, 18.831]]}, "structure_after_r2SCAN": {"cell_angstrom": [10.5, 10.5, 28.0], "elements": "O Si O O Si Si O O O O O Si O Si O Si O O Si O O O O Si Si O Si O Si O Si O O O Si Si O O Si O O O Si O Si O Si Si Si O O O Si Si O O O Si O O O O O O O Si O O O O O O O O O Hf Hf O O O O O O O O Hf O O O O O O O Hf O O O O O O Hf Hf O O O O Hf O Hf Hf O O O Hf Hf O O O O Hf O O O Hf O Hf O O O Hf Hf Hf O Hf O Hf O Hf Hf Hf Hf O O Hf O Ca O Ca O Ca Ca O", "tags": "10000011001001100010110110111100101010111001000100110000111000100000101021221112222212211222121221111221111112211112122111212222222222111122111111111111", "positions_angstrom": [[8.582, 9.444, 9.814], [5.124, 1.172, 6.413], [5.323, 3.706, 8.751], [8.865, 1.651, 6.116], [7.66, 2.62, 6.635], [10.136, 1.412, 7.086], [7.367, 0.12, 11.615], [4.593, 0.106, 10.451], [8.237, 4.099, 6.382], [4.528, 6.225, 8.757], [1.569, 8.275, 12.218], [8.641, 9.618, 8.243], [7.549, 8.554, 5.391], [5.835, 0.626, 11.37], [2.445, 3.136, 12.283], [0.167, 6.698, 8.777], [8.772, 8.165, 7.541], [3.753, 8.69, 9.218], [3.209, 10.159, 9.632], [9.89, 0.076, 7.964], [8.594, 3.947, 9.914], [6.616, 7.807, 12.448], [0.75, 8.021, 7.981], [0.717, 6.931, 11.795], [1.216, 9.897, 12.077], [2.434, 0.303, 8.276], [6.85, 7.023, 11.124], [6.489, 5.282, 11.448], [1.943, 4.087, 11.114], [3.262, 4.259, 10.116], [5.025, 7.752, 8.801], [9.002, 6.321, 5.572], [6.094, 2.047, 10.549], [10.246, 2.674, 8.114], [8.86, 0.054, 10.955], [6.013, 2.256, 8.948], [10.071, 10.016, 11.871], [3.163, 4.462, 7.353], [9.814, 2.88, 9.696], [1.589, 5.583, 11.653], [8.938, 4.493, 12.387], [3.552, 1.296, 6.032], [1.809, 5.321, 7.051], [1.469, 10.506, 13.539], [9.44, 5.14, 6.601], [1.423, 5.681, 8.604], [2.34, 0.419, 6.667], [8.132, 4.945, 11.094], [8.935, 7.883, 5.932], [7.305, 10.165, 7.518], [2.037, 10.341, 10.748], [4.12, 2.258, 14.541], [4.047, 4.688, 8.745], [1.264, 8.144, 6.432], [5.156, 1.198, 8.051], [0.493, 4.634, 6.331], [6.175, 7.811, 9.893], [5.506, 1.572, 14.304], [9.314, 1.491, 10.372], [9.471, 5.82, 8.078], [0.996, 1.225, 6.261], [10.416, 8.448, 5.528], [8.314, 6.506, 10.626], [2.024, 6.709, 6.185], [6.22, 2.295, 5.923], [6.49, 9.203, 6.47], [7.465, 2.416, 8.239], [5.609, 8.139, 7.325], [10.623, 7.189, 10.306], [2.268, 9.375, 6.144], [0.649, 3.453, 10.378], [5.518, 10.246, 5.735], [4.58, 5.496, 22.107], [8.097, 5.558, 14.979], [7.065, 10.745, 20.34], [8.54, 3.746, 21.726], [9.013, 7.516, 18.077], [6.452, 0.727, 15.376], [1.285, 4.957, 14.563], [1.815, 3.742, 20.341], [4.582, 8.994, 22.104], [7.062, 3.747, 20.344], [9.787, 3.754, 20.139], [4.583, 1.995, 22.104], [1.04, 5.391, 18.526], [5.95, 5.496, 20.634], [4.54, 10.748, 20.147], [8.467, 9.463, 18.087], [6.971, 1.878, 18.546], [1.815, 7.242, 20.343], [2.14, 1.99, 22.154], [9.835, 1.998, 22.093], [2.865, 3.809, 16.418], [0.701, 5.493, 20.626], [5.897, 9.055, 18.507], [7.394, 8.997, 22.155], [2.139, 5.49, 22.156], [4.753, 0.575, 17.224], [3.367, 5.989, 17.96], [10.252, 6.823, 13.096], [10.124, 10.694, 17.827], [0.704, 8.992, 20.623], [4.536, 7.248, 20.148], [5.918, 5.549, 18.552], [2.378, 7.275, 15.778], [4.204, 5.322, 13.669], [8.176, 2.203, 15.133], [8.751, 0.777, 16.427], [2.671, 4.056, 18.31], [0.705, 1.992, 20.623], [7.395, 1.995, 22.154], [6.625, 2.735, 13.922], [7.279, 7.364, 17.074], [6.71, 10.686, 17.433], [8.506, 3.282, 18.5], [2.14, 8.994, 22.154], [3.251, 8.615, 18.072], [7.064, 7.245, 20.344], [1.817, 10.743, 20.338], [7.053, 5.433, 16.723], [10.344, 7.402, 16.639], [0.509, 8.838, 18.591], [9.833, 5.498, 22.1], [3.099, 5.454, 15.26], [9.835, 8.994, 22.095], [8.541, 7.244, 21.727], [4.535, 3.751, 20.149], [9.787, 7.246, 20.138], [7.393, 5.495, 22.157], [3.285, 3.741, 21.733], [8.541, 10.744, 21.724], [5.952, 1.995, 20.632], [9.79, 10.746, 20.138], [3.287, 10.742, 21.73], [2.601, 2.089, 18.702], [4.986, 7.279, 17.928], [1.433, 10.68, 16.939], [1.727, 7.287, 17.703], [3.287, 7.242, 21.733], [5.953, 8.996, 20.632], [3.126, 10.739, 18.134], [5.208, 6.18, 16.063], [8.577, 5.322, 18.166], [9.83, 5.02, 14.076], [9.848, 2.97, 14.501], [4.663, 3.6, 12.402], [7.76, 3.428, 16.608], [1.843, 2.276, 14.351], [5.256, 0.828, 12.846], [0.846, 8.437, 14.65], [6.14, 6.358, 13.905], [10.137, 2.126, 18.404]]}, "run_times": ["melt and quench of 2 cells with the learned potential PET-MAD, 64 runs (152 atoms): 1,801 to 5,402 s each on 4 vCPUs (AMD EPYC, Intel Xeon).", "r²SCAN relaxation, 128 runs (152 atoms): 85 to 883 s each on 16 vCPUs (AMD EPYC, Intel Xeon).", "HSE06 single point, 4 runs (152 atoms): 352 to 643 s each on 16 vCPUs (AMD EPYC, Intel Xeon)."]}